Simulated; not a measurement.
{"formula": "ScMgPd4Ga2", "space_group": "P4/mmm", "property": "Bader charges", "method": {"name": "r²SCAN, with Bader's analysis of the density", "program": "our DFT code", "known_error": "In our tests on over 100 crystals, our DFT code's and VASP's mean charges of an element differed by 0.01 e in the median, and by about 0.3 e at most, in perchlorates, where our DFT code's match a calculation with all the electrons."}, "notes": ["A Bader charge is not an oxidation state: in a salt it's usually smaller, and in an alloy it also counts how the atoms share the space.", "Our own script averages the atoms' charges, and gives any maximum of the density on a bond between two like atoms of a non-metal or metalloid to those atoms.", "Electrons between the atoms, as in an electride, count as an atom's unless the density has a maximum there."], "structure": {"cell": {"a": 4.473, "c": 6.166}, "sites": [["Sc", "1a", 0, 0, 0], ["Mg", "1d", 0.5, 0.5, 0.5], ["Pd", "4i", 0, 0.5, 0.2547], ["Ga", "1b", 0, 0, 0.5], ["Ga", "1c", 0.5, 0.5, 0]], "relaxed_in": "r²SCAN", "starting_structure": "a calculated one from the Open Quantum Materials Database"}, "values": {"mean_charges_e": {"Sc": 1.64, "Mg": 1.61, "Pd": -0.94, "Ga": 0.26}, "mean_basin_volumes_Å3": {"Sc": 9.8, "Mg": 5.3, "Pd": 19.9, "Ga": 14.2}}, "ground_state": {"method": "r²SCAN", "program": "our DFT code", "energy_above_hull_meV_per_atom": 11, "magnetic_order": "none"}, "run_times": {"this_property": ["Our DFT code, r²SCAN single point with Bader charges (8 atoms, 720 k-points): 23 s on 4 vCPUs (AMD EPYC)."]}}